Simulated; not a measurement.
{"formula": "MnNiPt3", "space_group": "Cmcm", "property": "plasma frequency and Fermi velocity", "method": {"name": "r²SCAN", "program": "The DFT code and BoltzTraP2 26.3.1", "known_error": "In our tests on 28 metals, its plasma frequencies missed the measured ones by 13% in the median and were mostly too high, most of all in the magnets Fe and FeSn, at 1.7 and 2.6 times the measured."}, "notes": ["BoltzTraP2 interpolated the bands from 1692 irreducible k-points. The sums over the Fermi surface are at 300 K, without spin–orbit coupling. The plasma frequency is Drude's, unscreened. All electrons are taken to have one mean free path λ, which isn't calculated. Correlations that make electrons heavier are left out.", "These are the figures of the magnetic order that is given, and can change much with that order.", "The remaining notes are on the crystal's structure and ground state.", "r²SCAN can give a metal moments that are too large, or that the real one lacks, and can choose the wrong order."], "structure": {"cell": {"a": 3.879, "b": 18.789, "c": 3.88}, "sites": [["Mn", "4c", 0, 0.1521, 0.25], ["Ni", "4c", 0, 0.3483, 0.25], ["Pt", "4c", 0, 0.5543, 0.25], ["Pt", "4c", 0, 0.7503, 0.25], ["Pt", "4c", 0, 0.9433, 0.25]], "relaxed_in": "r²SCAN", "starting_structure": "a calculated one from the Alexandria database"}, "values": {"plasma_frequency_eV": 3.87, "rms_fermi_velocity_1e5_m_per_s": 3.43, "resistivity_times_mean_free_path_1e-16_ohm_m2": 13.8, "lowest_plasma_frequency_eV": 2.49, "highest_plasma_frequency_eV": 4.45, "resistivity_times_mean_free_path_along_best_axis_1e-16_ohm_m2": 10.6, "resistivity_times_mean_free_path_along_worst_axis_1e-16_ohm_m2": 25.0}, "ground_state": {"method": "r²SCAN", "program": "dft", "energy_above_hull_meV_per_atom": 20, "magnetic_order": "antiferromagnetic"}, "notes_on_the_results": {"notes": ["The plasma frequency is 4.45 eV along a, 4.34 along c and 2.49 along b, with a root mean square of 3.87. On their own k-mesh, these sums have 0.69 states per eV and atom at the Fermi level.", "The resistivity times λ is 10.6 × 10⁻¹⁶ Ω m² along a, 12.1 along c and 25.0 along b, with a harmonic mean of 13.8."]}, "run_times": {"this_property": ["r²SCAN single point with band energies, 11 runs (10 atoms, 640 k-points, spin-polarised): from 33 s (bands at 108 k-points) to 2.0 min (bands at 320 k-points) on 16 vCPUs, summing to 12 min.", "BoltzTraP2, band interpolation and Boltzmann transport, 4 runs (10 atoms, 20 bands): from 6 s (108 irreducible k-points) to 24 s (1,692 irreducible k-points) on 4 vCPUs (Intel Xeon), summing to 46 s.", "Together these used 3.1 vCPU-hours."]}}